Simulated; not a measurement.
{"formula": "Ba2YTaO6", "space_group": "I4/m", "property": "point defect", "of": {"defect": "Ti on Ta's site"}, "method": {"name": "r²SCAN supercell at one k-point, searched from several starting structures in PBEsol, corrected for its size, and set against HSE06's band edges", "program": "VASP 6.6.1, with our DFT code for the band edges and the permittivity, and pydefect 0.10.1 for the correction", "known_error": "Twenty-four acceptors' levels were 0.26 eV from measured ones on average, and mostly too deep, and localised holes were up to 0.8 eV too deep; formation energies were 0.5 eV off for Schottky and Frenkel pairs, nearly all in halides, and a like calculation of neutral oxygen vacancies was 0.8 eV off."}, "notes": ["Charges from +3 to −2 were calculated, in a supercell of 60 atoms whose images lie 10.3 Å apart. There, at one mean-value k-point, away from Γ, VASP relaxed 18 defect structures with PBEsol, and then, with r²SCAN, the best at each charge that the defect held. A relaxation stops, often at its first step in the second functional, once it is predicted to gain under 4 meV more in the first or 8 meV in the second, and that gain is counted. One that runs out of steps may have up to 50 meV left. The size correction (after Kumagai and Oba) uses a static permittivity of 34 to 36 by axis.", "The remaining notes are on the crystal's structure and ground state.", "In a wide-gap oxide of Ti, V, Nb, Ta, Mo or W, the gap in r²SCAN is typically 0 to 15% below the measured edge of absorption, by our tests."], "caution": "Some of these results are doubtful; see the notes after them.", "structure": {"cell": {"a": 5.965, "c": 8.48}, "sites": [["Ba", "4d", 0, 0.5, 0.25], ["Y", "2a", 0, 0, 0], ["Ta", "2b", 0, 0, 0.5], ["O", "4e", 0, 0, 0.2645], ["O", "8h", 0.2394, 0.29, 0]], "relaxed_in": "r²SCAN", "starting_structure": "a calculated one from the Materials Project"}, "values": {"host_band_gap_eV": 5.06, "stable_charges": [1, 0, -1, -2], "transition_levels": [{"charges": "+1/0", "above_valence_band_eV": 0.95, "below_conduction_band_eV": 4.11}, {"charges": "0/-1", "above_valence_band_eV": 0.98, "below_conduction_band_eV": 4.08, "kind": "hole localised at the defect"}, {"charges": "-1/-2", "above_valence_band_eV": 5.0, "below_conduction_band_eV": 0.07}], "formation_energy_with_fermi_level_at_valence_band_top_eV": {"+2": 0.18, "+1": 0.13, "0": 1.08, "-1": 2.06, "-2": 7.05}, "formation_energy_with_fermi_level_in_mid_gap_eV": -0.47, "growth_for_these_energies": {"favours_the_defect": "most", "chemical_potentials_from_elements_at_0_K_eV": {"Ti": -9.14, "Ta": -10.68}, "in_equilibrium_with": ["O₂ gas at 1000 K and 1 bar", "solid Y₂O₃ from the Materials Project", "solid Ba₂TiO₄ from the Materials Project"]}, "unpaired_electrons": {"+1": 0, "0": 1, "-1": 0, "-2": 1}, "capture_of_a_carrier": {"charge_before": 0, "captures": "electron", "zero_phonon_line_eV": 4.08, "relaxation_energy_eV": 1.24, "mean_phonon_energy_meV": 53, "huang_rhys_factor": 23.2, "classical_barrier_to_nonradiative_capture_eV": 1.63, "emission_peak_if_radiative_eV": 2.84, "emission_width_at_300_K_eV": 0.69}}, "ground_state": {"method": "r²SCAN", "program": "our DFT code", "energy_above_hull_meV_per_atom": 0, "magnetic_order": "none"}, "notes_on_the_results": {"notes": ["Aligned by the mean electrostatic potential, HSE06's valence-band top lies 0.73 eV below r²SCAN's, and its conduction-band bottom 0.28 eV above r²SCAN's, whose gap is 4.05 eV with the supercell's settings. These values leave out spin–orbit coupling, which narrows the ground state's gap by 0.07 eV. Unless it is said below, a deep level stays put while those edges move, so its depth changes by that edge's shift.", "At the level (0/−1) the hole is localised on a pair of O that were 2.83 Å apart. Its energy is taken from the orbital that it empties, in the distorted cell with that orbital filled, since r²SCAN would spread it out, and moves with the valence-band top from r²SCAN to HSE06.", "At a charge of −1, it has 6 O at 1.99 Å, where Ta had 6 O at 2.00 Å. At a charge of −2, with one unpaired electron and 71% of the atoms' spin on one Ti, it has 6 O at 2.02 to 2.07 Å, where Ta had 6 O at 2.00 Å. At a charge of +1, it has 6 O at 1.85 to 2.11 Å, where Ta had 6 O at 2.00 Å, and 2 O atoms have moved 0.7 to 0.8 Å off their sites, and two O have formed a bond of 1.51 Å. At a charge of 0 the defect has the localised hole. It is shared by two O, which close from 2.83 to 2.44 Å and hold 44% and 37% of its orbital.", "At a charge of 0 the defect can capture an electron from the conduction-band bottom, which frees 4.08 eV. The atoms then move, by 3.2 amu^½ Å in mass-weighted distance, and give 1.24 eV to phonons, so the emission peaks at 2.84 eV. Of that relaxation, 0.40 eV is the correction for the cell's size, mostly for the ions' polarisation beyond it. The motion and its forces are only those within the cell. By the forces that set off that motion, the phonons' mean energy is 53 meV, and so the Huang–Rhys factor is 23. That makes the band 0.61 eV wide at half its height in the cold, and 0.69 eV at 300 K. The two states' parabolas cross 1.6 eV up, which is the classical barrier to capture without light. Any error in HSE06's gap passes into these energies. Stiff modes rule the phonons' mean energy, so the Huang–Rhys factor is a lower bound. This isn't the light of a transition within Ti's own d or f shells, which wasn't calculated. In our tests in GaN, this method's emission peaks were 0.15 to 0.9 eV too low.", "Where Ti has a partly filled d or f shell, its levels are less sure, since r²SCAN misplaces such a shell. That near the conduction-band bottom, and at so high a charge, (−1/−2) may not lie in the gap at all, given the error of the correction for the cell's size.", "By this method a hole also traps itself in the perfect crystal, by 0.49 eV, so no more than the rest of its depth binds it to the defect.", "O₂ is taken as no richer than at 1000 K and 1 bar, and all else is at 0 K. With the Fermi level less than 3.00 eV below the conduction-band bottom its energy is below zero, so it would form until it had pushed the Fermi level back.", "At a charge of +2, where it isn't stable, the last carriers may be the band's own, which only so small a cell holds near the defect. The level (−1/−2) lies inside r²SCAN's own conduction band, and would leave the gap if it moved with that edge to HSE06's. The charge 0 is stable by only 0.02 eV, which is within this method's error, so it may not be stable at all. This Ti has no valence electron left to give once the defect's charge is −1, so at +1 the further holes are on the host's atoms. Only the nearest neighbours are listed, so longer bonds may be left out. In such a compound of Ta, HSE06's gap may be too wide as well as too narrow, and the levels' depths err with it. The edges' error also passes into the formation energies of charged states, and of those with a shallow or localised carrier."]}, "run_times": {"this_property": ["Our DFT code, HSE06 single point with band energies (10 atoms, 4×4×4 k-mesh, bands at 2 k-points): 33 s on 16 vCPUs (Intel Xeon).", "Our DFT code, r²SCAN single point with band energies (10 atoms, 5×5×5 k-mesh, bands at 4 k-points): 14 s on 4 vCPUs (Intel Xeon).", "Our DFT code, r²SCAN DFPT Γ-point phonons, permittivity and Born charges with their ground state (10 atoms, 4×4×4 k-mesh, further k-points of its own for the field's response): 20 s on 16 vCPUs (AMD EPYC).", "pydefect, finite-size charge corrections, 23 runs: 2 to 3 s each on 4 vCPUs (AMD EPYC), summing to 56 s.", "Its runs, timed or not, include those on the perfect crystal, and any on an element, but not those behind its hull of competing phases."]}}